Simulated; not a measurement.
{"formula": "SrCu4Sn2", "space_group": "I4/mcm", "property": "dilute substitutional solute", "of": {"solute": "Si"}, "method": {"name": "r²SCAN supercell, relaxed in a fixed cell and corrected for its strain", "program": "dft", "known_error": "In pure non-magnetic metals, plain r²SCAN missed 22 measured heats of solution by 0.13 eV on average and up to 0.5, 32 changes of volume by 0.6 Å³ and up to 3.8, with transition metals' the worst, and 18 bindings with a vacancy by 0.07 eV and up to 0.2, and all three heats at saturation were 0.3 to 0.7 eV too high; no compound was checked."}, "notes": ["One atom of Si took the place of one of Sn or Cu or Sr in a supercell of 56 atoms that repeats every 11.3 Å, and the atoms were relaxed in the fixed cell. Each of three unlike sites was calculated.", "The values leave out spin–orbit coupling."], "caution": "Some of these results are doubtful; see the notes after them.", "values": {"replaces": "Sn", "heat_of_solution_from_its_element_eV": -0.17, "chemical_potential_of_the_replaced_atom_for_that_heat_from_its_element_eV": -0.28, "heat_of_solution_at_saturation_eV": 0.35, "change_of_volume_Å3_per_solute_atom": -10.3}, "structure": {"cell": {"a": 8.182, "c": 7.737}, "sites": [["Sr", "4a", 0, 0, 0.25], ["Cu", "16l", 0.1334, 0.6334, 0.1605], ["Sn", "8h", 0.3372, 0.8372, 0]], "relaxed_in": "r²SCAN", "starting_structure": "a calculated one from the Materials Project"}, "ground_state": {"method": "r²SCAN", "program": "dft", "energy_above_hull_meV_per_atom": 34, "magnetic_order": "none"}, "notes_on_the_results": {"notes": ["Its heat of solution on Sn is −0.17 eV, counted from Si (space group Fd-3m), so dissolving it gives off heat. By these energies the host lies above a mixture of other phases, and so can't grow in equilibrium. The conditions that those would set stand in for its growth, and of them the one that favours the solute most is taken, with a chemical potential, counted from the element at 0 K, of −0.28 eV for Sn, in equilibrium with elemental Cu, solid SrCu₂Sn₂ from the Materials Project and solid SrSn from the Materials Project. The heat would be 0.88 eV on Cu and 1.64 eV on Sr, in the growth that favours each. So those differences needn't be site preferences. The Si prefers the site of Sn to that of Cu by 1.05 eV where the host is grown poorest in Sn, and the site of Sn to that of Cu by 0.86 eV where it is poorest in Cu or Sr. At saturation the heat on Sn is 0.35 eV, with chemical potentials, counted from the elements at 0 K, of −0.52 eV for Si and −0.28 eV for Sn, in equilibrium with elemental Cu, solid SrCu₂Sn₂ from the Materials Project, solid SrCu₉Si₄ from the Materials Project and solid SrSn from the Materials Project. The higher the heat at saturation, the less dissolves. The host lies 34 meV per atom above its competing phases of other formulas, and is taken as level with them for the chemical potentials, which is a convention: setting them by the host and some of those phases could move a heat by many times that much.", "With the Si on Sn, relaxing moves the nearest atoms: 8 Cu by 0.12 to 0.26 Å inwards. The Si ends 0.09 Å off the site, and as nearest neighbours has 8 Cu at 2.48 to 2.54 Å. By the cell's stress and the host's bulk modulus, each atom of Si would shrink the crystal by 10.3 Å³, or 56% of a mean atom's volume. For the fixed cell's strain, 0.02 eV has been taken off its energy there. This state has no moments, and no run started with one on the solute.", "On Cu the Si would change the volume by +5.2 Å³, and has 3 Cu at 2.39 to 2.44 Å and 4 Sn at 2.77 to 2.86 Å. On Sr it would change the volume by −2.1 Å³, ends 1.09 Å off the site, and has 4 Cu at 2.37 to 2.53 Å.", "No site between the atoms was calculated. Each cell was relaxed again after the Si had been pushed 0.3 Å off its place, so that no symmetry could hold it. That lowered the cell's energy by 0.61 eV for the lone Si on Sr, and the results above are for that form. A lower form may still have been missed. Zero-point motion and the entropy of vibrations are left out."]}, "run_times": {"this_property": ["Choice of a supercell: 2 s on 16 vCPUs (AMD EPYC).", "r²SCAN single point, 11 runs: from 9 s (14 atoms, 500 k-points) to 5.4 min (56 atoms, 5×5×5 k-mesh) on 16 vCPUs, summing to 17 min.", "r²SCAN relaxation in a fixed cell, 10 runs (56 atoms, 16 k-points): from 25 s (4 steps) to 2.8 min (5 steps) on 16 vCPUs, summing to 9.7 min.", "Together these used 7.1 vCPU-hours.", "Its runs, timed or not, include those on the perfect crystal, but not any shared ones behind its elements' energies and its competing phases."]}}